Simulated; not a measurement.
{"formula": "Ba2Y(CO3)2F3", "space_group": "Pbcn", "property": "pair of antisites", "of": {"defect": "Ba and Y on each other's sites", "charge": 0}, "method": {"name": "r²SCAN supercell, relaxed in a fixed cell", "program": "dft", "known_error": "It wasn't checked against measurement; in our tests larger cells changed it by up to 0.52 eV, and may change it by more where the two atoms aren't neighbours or leave their sites."}, "notes": ["Two nearby atoms of unlike elements, from among Ba and Y, were exchanged in a supercell of 112 atoms that repeats every 11.7 Å, and all atoms were relaxed in the fixed cell.", "Only the neutral defect was calculated, though in a crystal with a gap a charged one may cost less.", "The remaining notes are on the crystal's structure and ground state.", "The gap in r²SCAN is typically 20 to 30% too narrow, by our tests."], "values": {"energy_to_exchange_two_nearby_atoms_eV": 1.56}, "structure": {"cell": {"a": 9.467, "b": 6.96, "c": 11.805}, "sites": [["Ba", "8d", 0.1203, 0.2382, 0.0711], ["Y", "4c", 0, 0.7726, 0.25], ["C", "8d", 0.1943, 0.4795, 0.3204], ["O", "8d", 0.0894, 0.4797, 0.8862], ["O", "8d", 0.1876, 0.4562, 0.7176], ["O", "8d", 0.202, 0.1197, 0.8552], ["F", "4c", 0, 0.1003, 0.25], ["F", "8d", 0.0941, 0.1504, 0.578]], "relaxed_in": "r²SCAN", "starting_structure": "a measured one from the Crystallography Open Database"}, "ground_state": {"method": "r²SCAN", "program": "dft", "energy_above_hull_meV_per_atom": 0, "magnetic_order": "none"}, "notes_on_the_results": {"notes": ["The cheapest pair is Ba–Y (3.96 Å), whose exchange takes 1.56 eV.", "The mean distance to the atoms that were nearest to each site goes from 2.77 to 2.48 Å with Y on Ba's site (5 O and 4 F, which end at 2.21 to 2.92 Å) and from 2.39 to 2.75 Å with Ba on Y's site (6 O and 3 F, which end at 2.59 to 2.94 Å). Those atoms are each site's nearest before the swap, and needn't be so afterwards. The distances that shorten by 0.4 Å or more, to under 3.6 Å, are 1 F–Y from 2.76 to 2.24 Å, 1 O–Y from 2.79 to 2.33 Å, 1 Ba–O from 3.53 to 2.90 Å, 1 Ba–O from 4.05 to 3.33 Å, 1 C–F from 3.32 to 2.89 Å, 1 F–O from 3.39 to 2.74 Å and 12 more, which may include new bonds. In all, 1 O and 1 F move by 0.6 to 0.8 Å.", "The crystal's gap in r²SCAN is 6.08 eV, and the swap leaves no level deep in it, and no free electrons or holes. Its empty levels lie down to about 0.1 eV under the conduction band, and its filled levels lie up to about 0.3 eV above the valence band.", "A learned potential (PET-OMat) gave DFT its first guesses, and found no other low minimum by pushing the atoms around this pair, leaving aside any in which it goes back. Also relaxed: Ba–Y (4.03 Å), 0.03 eV higher; Ba–Y (4.18 Å), 0.20 eV higher; Ba–Y (4.43 Å), 0.28 eV higher."]}, "run_times": {"this_property": ["The learned potential PET-OMat, relaxations of a supercell with an antisite pair (112 atoms, 4 defect positions): 3.9 min on 16 vCPUs (AMD EPYC).", "r²SCAN relaxation in a fixed cell, 5 runs (112 atoms, 4 k-points): from 23 s to 78 s (both of those: 7 steps) on 16 vCPUs, summing to 4.6 min.", "r²SCAN single point, 11 runs: from 22 s to 57 s (both of those: 112 atoms, 4 k-points, spin-polarised) on 16 vCPUs, summing to 7.5 min.", "r²SCAN single point (56 atoms, 8 k-points): 34 s on 4 vCPUs (Intel Xeon).", "Together these used 4.3 vCPU-hours.", "Its runs, timed or not, include those on the perfect crystal."]}}